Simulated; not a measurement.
{"formula": "KCaScBr6", "space_group": "P-31c", "property": "refractive index and optical absorption", "method": {"name": "r²SCAN+rVV10 by independent particles, moved to HSE06's gap, without excitons, local fields, phonons or spin–orbit coupling", "program": "dft", "known_error": "In our tests on 54 crystals with direct gaps over 1.2 eV, it missed the refractive index measured below the gap by 3% on average, while Abbe numbers were about a quarter too high, and absorption near the edge was often only half the measured."}, "notes": ["The onsets rest on HSE06's gap, which is too narrow in such halides, and leave out excitons, which lower a real edge and so take back part of that error. In our tests on five, that gap lay from 1.5 eV under the measured edge of absorption to 0.3 above it.", "The remaining notes are on the crystal's structure and ground state.", "The gap of a halide in r²SCAN+rVV10 is typically 25 to 35% too narrow, by our tests."], "caution": "Some of these results are doubtful; see the notes after them.", "structure": {"cell": {"a": 7.189, "c": 13.555}, "sites": [["K", "2b", 0, 0, 0], ["Ca", "2c", "1/3", "2/3", 0.25], ["Sc", "2d", "2/3", "1/3", 0.25], ["Br", "12i", 0.0231, 0.38, 0.6348]], "relaxed_in": "r²SCAN+rVV10", "starting_structure": "a calculated one from the Alexandria database"}, "values": {"refractive_index_at_long_wavelengths": 1.77, "electronic_permittivity": 3.13, "refractive_index_at_589_nm": 1.81, "refractive_index_at_589_nm_by_polarisation": {"across c": 1.81, "along c": 1.8}, "birefringence_at_long_wavelengths": 0.012, "birefringence_at_589_nm": 0.013, "abbe_number": 27, "onset_of_direct_absorption_at_1_per_μm_eV": 4.84, "onset_above_band_gap_eV": 0.02, "onset_of_direct_absorption_at_10_per_μm_eV": 4.87, "direct_absorption_at_589_nm_per_μm": 0, "efficiency_of_an_ideal_solar_cell_0.5_μm_thick_by_direct_absorption_percent": 0.0}, "ground_state": {"method": "r²SCAN+rVV10", "program": "dft", "energy_above_hull_meV_per_atom": 17, "magnetic_order": "none"}, "notes_on_the_results": {"notes": ["Every transition is moved up by 1.02 eV, which makes the least direct gap 4.84 eV, as in HSE06. That is also its band gap, to within 0.02 eV.", "The transition across r²SCAN+rVV10's least direct gap, at M, is weak: its Kane energy 2|p|²/m is 0.26 eV, as a mean over polarisations (0.38 across c and 0.01 along c). That is summed over the 2 transitions within about 0.03 eV of the lowest. The first transition at that point whose mean Kane energy is 1 eV or more lies 0.79 eV higher. But absorption is strong just above that gap, so the transition across the least direct gap doesn't describe the edge.", "Up to 12 eV, the mean ε₂, smoothed by 0.1 eV, has 5 peaks, of which the lowest in energy and the most prominent are 3.0 at 5.4 eV, 2.7 at 6.6 eV, 4.2 at 7.8 eV and 3.5 at 9.9 eV.", "Spin–orbit coupling, which is left out, narrows the least direct gap by 0.11 eV, and may move the onsets by as much."]}, "run_times": {"this_property": ["HSE06 single point with band energies (18 atoms, 12 k-points, bands at 3 k-points): 32 s on 16 vCPUs (AMD EPYC).", "r²SCAN+rVV10 single point with independent-particle optics (18 atoms, 32 k-points, 196 bands, k·p interpolation between the k-points): 70 s on 4 vCPUs (AMD EPYC).", "r²SCAN+rVV10 single point with independent-particle optics (18 atoms, 32 k-points, 1 k-point for the optics, 69 empty bands): 38 s on 4 vCPUs (AMD EPYC).", "Together these used 16 vCPU-minutes."]}}